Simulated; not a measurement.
{"series": "X• + H₂ → X–H + H (X is the site's own atom), at the dangling bond that H172 leaves in a stack of Si₃N₄ on the polar faces of Al₀.₂₅Ga₀.₇₅N, and in stacks of the same bonding, by the channel's share of Al", "what_changes": "the channel's share of Al", "about": "These values are gathered from the members' own records, and the series may have further members that aren't given here. A pair of members is compared in the methods that have both. The methods disagree on it if two put it in opposite orders, each by more than any stated margin, and it's otherwise too close to tell if one is within that margin. Signs are counted likewise. A percentage is null where the mean size is within the margin. Agreement between methods doesn't show that they're right.", "quantities": [{"quantity": "the barrier from the start, in eV", "methods_and_checks": ["Plane-wave PAW DFT, with waves that fade out about a cutoff of 510 eV and end at 561, the one k-point (¼, ¼, ¼) and 0.01 eV of Gaussian smearing. A learned potential proposed each route, and r²SCAN and HSE06 each relaxed its ends and its elastic band, unless a member's note says otherwise. The other hybrids are single points on HSE06's path, and the other functionals on r²SCAN's. Each member has its own lowest route, so the partner atoms can differ, as well as what the series changes. A route has a start and an end. Each is this route's own local minimum, with the reactants or the products side by side, and their lowest form can lie well under it. A site alone was relaxed once from the clean stack's structure, with no search for lower forms. Against 10 measured activation energies of H₂'s reaction with dangling bonds and of the H's loss, with zero-point terms, HSE06 was 0.35 eV off on average (16% of their size). That missed our marks, but beat predicting no change between like cases. The others' mean misses were: HISS 0.36 eV (17%), r²SCAN 0.39 eV (18%). At the Si and Ge of a channel, its barriers counted from H₂ in the gas were on average 0.33 eV too low (21%), and its energies to free an H atom 0.48 eV too high (18%). Some of the measured barriers count from H₂ dissolved in the oxide, which could move that first error by 0.1 eV (6%) either way. Those are all in Si, SiGe, SiC or SiO₂, and no other material's, passivant's or step's energy was checked."], "members": [{"member": "0%: a dangling bond on N, backed by two Si, with GaN", "note": "In HSE06 and r²SCAN the H that is given off ends bonded to N1, and not as a free atom. In HSE06 the path from the start has to climb at least 0.71 eV out of a well past the top, which is more than its barrier. So no rate is given that way. In HSE06 the path passes a well of at least 0.71 eV, so it is more than one step, and only one of its tops was climbed. In r²SCAN the path from the start has to climb at least 0.78 eV out of a well past the top, which is more than its barrier. So no rate is given that way. In r²SCAN the path passes a well of at least 0.78 eV, so it is more than one step, and only one of its tops was climbed.", "HSE06": 0.38, "HISS": 0.55, "LC-ωPBE": 0.58, "r²SCAN": 0.35, "r²SCAN+rVV10": 0.33, "RPBE": 0.26}, {"member": "25%: a dangling bond on N, backed by two Si, with Al₀.₂₅Ga₀.₇₅N", "note": "In HSE06 and r²SCAN the H that is given off ends bonded to Si221, and not as a free atom. In HSE06 the program warned that an end may lie above its minimum, which would make the barrier from it too low. In HSE06 the path from the start has to climb at least 1.45 eV out of a well past the top, which is more than its barrier. So no rate is given that way. In HSE06 the path passes a well of at least 1.45 eV, so it is more than one step, and only one of its tops was climbed. In HSE06 the path dips at least 0.34 eV under its end on that side of the top, so the barrier from that dip is higher. In r²SCAN the path from the start has to climb at least 0.61 eV out of a well past the top, which is more than its barrier. So no rate is given that way. In r²SCAN the path passes a well of at least 0.61 eV, so it is more than one step, and only one of its tops was climbed. In r²SCAN another route's start, with the reactants placed otherwise, lies 0.26 eV under this one's, so the barrier from there is that much higher.", "HSE06": 0.41, "HISS": 0.59, "LC-ωPBE": 0.6, "r²SCAN": 0.39, "r²SCAN+rVV10": 0.39, "RPBE": 0.31}], "agreement": {"margin": 0.05, "all methods": {"on_each_member's_sign": {"agree": 2, "disagree": 0}, "on_each_pair's_order": {"agree": 0, "disagree": 0, "too_close_to_tell": 1}}, "HISS against HSE06": {"on_each_member's_sign": {"agree": 2, "disagree": 0}, "on_each_pair's_order": {"agree": 0, "disagree": 0, "too_close_to_tell": 1}, "mean_difference": 0.175, "mean_absolute_difference_as_percent_of_the_mean_size": 44.3, "mean_absolute_difference_in_changes_between_members_as_percent_of_their_mean_size": null}, "LC-ωPBE against HSE06": {"on_each_member's_sign": {"agree": 2, "disagree": 0}, "on_each_pair's_order": {"agree": 0, "disagree": 0, "too_close_to_tell": 1}, "mean_difference": 0.195, "mean_absolute_difference_as_percent_of_the_mean_size": 49.4, "mean_absolute_difference_in_changes_between_members_as_percent_of_their_mean_size": null}, "r²SCAN against HSE06": {"on_each_member's_sign": {"agree": 2, "disagree": 0}, "on_each_pair's_order": {"agree": 0, "disagree": 0, "too_close_to_tell": 1}, "mean_difference": -0.025, "mean_absolute_difference_as_percent_of_the_mean_size": 6.3, "mean_absolute_difference_in_changes_between_members_as_percent_of_their_mean_size": null}, "r²SCAN+rVV10 against HSE06": {"on_each_member's_sign": {"agree": 2, "disagree": 0}, "on_each_pair's_order": {"agree": 0, "disagree": 0, "too_close_to_tell": 1}, "mean_difference": -0.035, "mean_absolute_difference_as_percent_of_the_mean_size": 8.9, "mean_absolute_difference_in_changes_between_members_as_percent_of_their_mean_size": null}, "RPBE against HSE06": {"on_each_member's_sign": {"agree": 2, "disagree": 0}, "on_each_pair's_order": {"agree": 0, "disagree": 0, "too_close_to_tell": 1}, "mean_difference": -0.11, "mean_absolute_difference_as_percent_of_the_mean_size": 27.8, "mean_absolute_difference_in_changes_between_members_as_percent_of_their_mean_size": null}}}, {"quantity": "the top's height over the separated reactants, with the site neutral, any molecule in the gas and any carrier at the band edge of the material that each member names, in eV", "methods_and_checks": ["Plane-wave PAW DFT, with waves that fade out about a cutoff of 510 eV and end at 561, the one k-point (¼, ¼, ¼) and 0.01 eV of Gaussian smearing. A learned potential proposed each route, and r²SCAN and HSE06 each relaxed its ends and its elastic band, unless a member's note says otherwise. The other hybrids are single points on HSE06's path, and the other functionals on r²SCAN's. Each member has its own lowest route, so the partner atoms can differ, as well as what the series changes. A route has a start and an end. Each is this route's own local minimum, with the reactants or the products side by side, and their lowest form can lie well under it. A site alone was relaxed once from the clean stack's structure, with no search for lower forms. Against 10 measured activation energies of H₂'s reaction with dangling bonds and of the H's loss, with zero-point terms, HSE06 was 0.35 eV off on average (16% of their size). That missed our marks, but beat predicting no change between like cases. The others' mean misses were: HISS 0.36 eV (17%), r²SCAN 0.39 eV (18%). At the Si and Ge of a channel, its barriers counted from H₂ in the gas were on average 0.33 eV too low (21%), and its energies to free an H atom 0.48 eV too high (18%). Some of the measured barriers count from H₂ dissolved in the oxide, which could move that first error by 0.1 eV (6%) either way. Those are all in Si, SiGe, SiC or SiO₂, and no other material's, passivant's or step's energy was checked."], "members": [{"member": "0%: a dangling bond on N, backed by two Si, with GaN", "note": "In HSE06 and r²SCAN the H that is given off ends bonded to N1, and not as a free atom. In HSE06 the path from the start has to climb at least 0.71 eV out of a well past the top, which is more than its barrier. So no rate is given that way. In HSE06 the path passes a well of at least 0.71 eV, so it is more than one step, and only one of its tops was climbed. In r²SCAN the path from the start has to climb at least 0.78 eV out of a well past the top, which is more than its barrier. So no rate is given that way. In r²SCAN the path passes a well of at least 0.78 eV, so it is more than one step, and only one of its tops was climbed.", "HSE06": 0.76, "HISS": 0.83, "LC-ωPBE": 0.9, "r²SCAN": 0.67, "r²SCAN+rVV10": 0.55, "RPBE": 1.05}, {"member": "25%: a dangling bond on N, backed by two Si, with Al₀.₂₅Ga₀.₇₅N", "note": "In HSE06 and r²SCAN the H that is given off ends bonded to Si221, and not as a free atom. In HSE06 the program warned that an end may lie above its minimum, which would make the barrier from it too low. In HSE06 the path from the start has to climb at least 1.45 eV out of a well past the top, which is more than its barrier. So no rate is given that way. In HSE06 the path passes a well of at least 1.45 eV, so it is more than one step, and only one of its tops was climbed. In HSE06 the path dips at least 0.34 eV under its end on that side of the top, so the barrier from that dip is higher. In r²SCAN the path from the start has to climb at least 0.61 eV out of a well past the top, which is more than its barrier. So no rate is given that way. In r²SCAN the path passes a well of at least 0.61 eV, so it is more than one step, and only one of its tops was climbed. In r²SCAN another route's start, with the reactants placed otherwise, lies 0.26 eV under this one's, so the barrier from there is that much higher.", "HSE06": 1.01, "HISS": 1.09, "LC-ωPBE": 1.15, "r²SCAN": 0.97, "r²SCAN+rVV10": 0.85, "RPBE": 1.37}], "agreement": {"margin": 0.05, "all methods": {"on_each_member's_sign": {"agree": 2, "disagree": 0}, "on_each_pair's_order": {"agree": 1, "disagree": 0}}, "HISS against HSE06": {"on_each_member's_sign": {"agree": 2, "disagree": 0}, "on_each_pair's_order": {"agree": 1, "disagree": 0}, "mean_difference": 0.075, "mean_absolute_difference_as_percent_of_the_mean_size": 8.5, "mean_absolute_difference_in_changes_between_members_as_percent_of_their_mean_size": 4.0}, "LC-ωPBE against HSE06": {"on_each_member's_sign": {"agree": 2, "disagree": 0}, "on_each_pair's_order": {"agree": 1, "disagree": 0}, "mean_difference": 0.14, "mean_absolute_difference_as_percent_of_the_mean_size": 15.8, "mean_absolute_difference_in_changes_between_members_as_percent_of_their_mean_size": 0.0}, "r²SCAN against HSE06": {"on_each_member's_sign": {"agree": 2, "disagree": 0}, "on_each_pair's_order": {"agree": 1, "disagree": 0}, "mean_difference": -0.065, "mean_absolute_difference_as_percent_of_the_mean_size": 7.3, "mean_absolute_difference_in_changes_between_members_as_percent_of_their_mean_size": 20.0}, "r²SCAN+rVV10 against HSE06": {"on_each_member's_sign": {"agree": 2, "disagree": 0}, "on_each_pair's_order": {"agree": 1, "disagree": 0}, "mean_difference": -0.185, "mean_absolute_difference_as_percent_of_the_mean_size": 20.9, "mean_absolute_difference_in_changes_between_members_as_percent_of_their_mean_size": 20.0}, "RPBE against HSE06": {"on_each_member's_sign": {"agree": 2, "disagree": 0}, "on_each_pair's_order": {"agree": 1, "disagree": 0}, "mean_difference": 0.325, "mean_absolute_difference_as_percent_of_the_mean_size": 36.7, "mean_absolute_difference_in_changes_between_members_as_percent_of_their_mean_size": 28.0}}}, {"quantity": "the reaction energy between the separated reactants and products, in eV", "methods_and_checks": ["Plane-wave PAW DFT, with waves that fade out about a cutoff of 510 eV and end at 561, the one k-point (¼, ¼, ¼) and 0.01 eV of Gaussian smearing. A learned potential proposed each route, and r²SCAN and HSE06 each relaxed its ends and its elastic band, unless a member's note says otherwise. The other hybrids are single points on HSE06's path, and the other functionals on r²SCAN's. Each member has its own lowest route, so the partner atoms can differ, as well as what the series changes. A route has a start and an end. Each is this route's own local minimum, with the reactants or the products side by side, and their lowest form can lie well under it. A site alone was relaxed once from the clean stack's structure, with no search for lower forms. Against 10 measured activation energies of H₂'s reaction with dangling bonds and of the H's loss, with zero-point terms, HSE06 was 0.35 eV off on average (16% of their size). That missed our marks, but beat predicting no change between like cases. The others' mean misses were: HISS 0.36 eV (17%), r²SCAN 0.39 eV (18%). At the Si and Ge of a channel, its barriers counted from H₂ in the gas were on average 0.33 eV too low (21%), and its energies to free an H atom 0.48 eV too high (18%). Some of the measured barriers count from H₂ dissolved in the oxide, which could move that first error by 0.1 eV (6%) either way. Those are all in Si, SiGe, SiC or SiO₂, and no other material's, passivant's or step's energy was checked."], "members": [{"member": "0%: a dangling bond on N, backed by two Si, with GaN", "note": "In HSE06 and r²SCAN the H that is given off ends bonded to N1, and not as a free atom. In HSE06 the path from the start has to climb at least 0.71 eV out of a well past the top, which is more than its barrier. So no rate is given that way. In HSE06 the path passes a well of at least 0.71 eV, so it is more than one step, and only one of its tops was climbed. In r²SCAN the path from the start has to climb at least 0.78 eV out of a well past the top, which is more than its barrier. So no rate is given that way. In r²SCAN the path passes a well of at least 0.78 eV, so it is more than one step, and only one of its tops was climbed.", "HSE06": 0.11, "HISS": 0.01, "LC-ωPBE": -0.05, "r²SCAN": 0.41, "r²SCAN+rVV10": 0.37, "RPBE": 0.62}, {"member": "25%: a dangling bond on N, backed by two Si, with Al₀.₂₅Ga₀.₇₅N", "note": "In HSE06 and r²SCAN the H that is given off ends bonded to Si221, and not as a free atom. In HSE06 the program warned that an end may lie above its minimum, which would make the barrier from it too low. In HSE06 the path from the start has to climb at least 1.45 eV out of a well past the top, which is more than its barrier. So no rate is given that way. In HSE06 the path passes a well of at least 1.45 eV, so it is more than one step, and only one of its tops was climbed. In HSE06 the path dips at least 0.34 eV under its end on that side of the top, so the barrier from that dip is higher. In r²SCAN the path from the start has to climb at least 0.61 eV out of a well past the top, which is more than its barrier. So no rate is given that way. In r²SCAN the path passes a well of at least 0.61 eV, so it is more than one step, and only one of its tops was climbed. In r²SCAN another route's start, with the reactants placed otherwise, lies 0.26 eV under this one's, so the barrier from there is that much higher.", "HSE06": 0.12, "HISS": 0.02, "LC-ωPBE": -0.04, "r²SCAN": 0.41, "r²SCAN+rVV10": 0.37, "RPBE": 0.61}], "agreement": {"margin": 0.05, "all methods": {"on_each_member's_sign": {"agree": 0, "disagree": 0, "too_close_to_tell": 2}, "on_each_pair's_order": {"agree": 0, "disagree": 0, "too_close_to_tell": 1}}, "HISS against HSE06": {"on_each_member's_sign": {"agree": 0, "disagree": 0, "too_close_to_tell": 2}, "on_each_pair's_order": {"agree": 0, "disagree": 0, "too_close_to_tell": 1}, "mean_difference": -0.1, "mean_absolute_difference_as_percent_of_the_mean_size": 87.0, "mean_absolute_difference_in_changes_between_members_as_percent_of_their_mean_size": null}, "LC-ωPBE against HSE06": {"on_each_member's_sign": {"agree": 0, "disagree": 0, "too_close_to_tell": 2}, "on_each_pair's_order": {"agree": 0, "disagree": 0, "too_close_to_tell": 1}, "mean_difference": -0.16, "mean_absolute_difference_as_percent_of_the_mean_size": 139.1, "mean_absolute_difference_in_changes_between_members_as_percent_of_their_mean_size": null}, "r²SCAN against HSE06": {"on_each_member's_sign": {"agree": 2, "disagree": 0}, "on_each_pair's_order": {"agree": 0, "disagree": 0, "too_close_to_tell": 1}, "mean_difference": 0.295, "mean_absolute_difference_as_percent_of_the_mean_size": 256.5, "mean_absolute_difference_in_changes_between_members_as_percent_of_their_mean_size": null}, "r²SCAN+rVV10 against HSE06": {"on_each_member's_sign": {"agree": 2, "disagree": 0}, "on_each_pair's_order": {"agree": 0, "disagree": 0, "too_close_to_tell": 1}, "mean_difference": 0.255, "mean_absolute_difference_as_percent_of_the_mean_size": 221.7, "mean_absolute_difference_in_changes_between_members_as_percent_of_their_mean_size": null}, "RPBE against HSE06": {"on_each_member's_sign": {"agree": 2, "disagree": 0}, "on_each_pair's_order": {"agree": 0, "disagree": 0, "too_close_to_tell": 1}, "mean_difference": 0.5, "mean_absolute_difference_as_percent_of_the_mean_size": 434.8, "mean_absolute_difference_in_changes_between_members_as_percent_of_their_mean_size": null}}}]}